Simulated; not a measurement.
{"formula": "Cu3(TeO3)2Br2", "space_group": "C2/m", "property": "electric field gradients and quadrupole couplings", "method": {"name": "r²SCAN+U+rVV10 (U = 3 eV on Cu)", "program": "dft", "known_error": "In our tests on 74 crystals, none a known magnet or with a U, 83 quadrupole couplings lay typically 10% from the measured ones, but small ones can be far off, and in four salts with nearly degenerate d orbitals Fe's Mössbauer splittings were mostly 1.6 to 3 times too large."}, "notes": ["The gradients are for atoms at rest. Vzz is the tensor's principal value of largest size. A coupling is the size of eQVzz/h, for the isotope's tabulated quadrupole moment Q (Stone, IAEA, INDC(NDS)-0833, 2021). A site's number counts its element's sites in the structure's order.", "Spin–orbit coupling is left out, which can move the gradients at and beside Te. In our tests it moved some heavy elements' by next to nothing, and Bi's in Bi₂Se₃ by over half.", "The gradients are those of the magnetic state, whose order, uneven filling of the orbitals or slight distortion can give a site a gradient or an asymmetry that the structure's symmetry forbids. Where it makes a site's atoms differ, the largest is given. An NQR line leaves out the hyperfine field of that order, which would split it.", "The remaining notes are on the crystal's structure and ground state.", "In our tests on ten oxides and oxychlorides of divalent Cu, the gap in r²SCAN with a U missed measured ones by 0.4 eV on average, and was from 1.0 too narrow to 0.4 too wide.", "r²SCAN+U+rVV10 can choose the wrong magnetic order, or give one to a crystal that really has none."], "caution": "Some of these results are doubtful; see the notes after them.", "values": {"sites": {"Cu1": {"Vzz_1e21_V_per_m2": -12.4, "asymmetry": 0.39, "Vzz_axis": "at 89° to its shortest bond (to O)", "isotope": "63Cu", "quadrupole_coupling_size_MHz": 66.1, "highest_NQR_line_MHz": 33.9}, "Cu2": {"Vzz_1e21_V_per_m2": 16.7, "asymmetry": 0.63, "Vzz_axis": "along b (towards a neighbouring O)", "isotope": "63Cu", "quadrupole_coupling_size_MHz": 88.9, "highest_NQR_line_MHz": 47.3}, "Te": {"Vzz_1e21_V_per_m2": -46.0, "asymmetry": 0.29}, "Br": {"Vzz_1e21_V_per_m2": 17.6, "asymmetry": 0.96, "isotope": "79Br", "quadrupole_coupling_size_MHz": 131, "highest_NQR_line_MHz": 75.1}, "O1": {"Vzz_1e21_V_per_m2": 11.6, "asymmetry": 0.42, "isotope": "17O", "quadrupole_coupling_size_MHz": 7.21, "highest_NQR_line_MHz": 2.09}, "O2": {"Vzz_1e21_V_per_m2": -10.9, "asymmetry": 0.67, "isotope": "17O", "quadrupole_coupling_size_MHz": 6.72, "highest_NQR_line_MHz": 1.88}}}, "structure": {"cell": {"a": 9.301, "b": 6.258, "c": 8.145, "beta": 108.22}, "sites": [["Cu", "2a", 0, 0, 0], ["Cu", "4i", 0.4149, 0, 0.138], ["Te", "4i", 0.1603, 0, 0.7359], ["Br", "4i", 0.2883, 0, 0.3613], ["O", "4i", 0.3601, 0, 0.871], ["O", "8j", 0.0833, 0.1961, 0.8682]], "relaxed_in": "r²SCAN+U+rVV10 (U = 3 eV on Cu)", "starting_structure": "a measured one from the Crystallography Open Database"}, "ground_state": {"method": "r²SCAN+U+rVV10", "program": "dft", "energy_above_hull_meV_per_atom": 12, "magnetic_order": "antiferromagnetic"}, "notes_on_the_results": {"notes": ["By Löwdin's projections, Cu1's d orbitals hold 9.28 electrons, and dxy + dx²−y² − (dxz + dyz)/2 − dz² is −0.64, with z along the axis of Vzz; Cu2's d orbitals hold 9.27 electrons, and dxy + dx²−y² − (dxz + dyz)/2 − dz² is +0.63, with z along the axis of Vzz. These counts move charge from anions to cations, so they compare only between sites with like neighbours, and to about 0.03 electron. A positive imbalance makes Vzz more positive, but uneven p orbitals, which aren't counted, often outweigh it.", "Where the asymmetry is near 1, Vzz's sign and axis say little.", "The remaining notes are on the crystal's structure and ground state.", "The electrons with a U may settle in several states, and this is the lowest that a search found in this cell."]}, "run_times": {"this_property": ["r²SCAN+U+rVV10 single point with electric field gradients (26 atoms, 90 k-points, spin-polarised): 45 s on 16 vCPUs (AMD EPYC).", "r²SCAN+U+rVV10 single point (26 atoms, 90 k-points, spin-polarised): 58 s on 16 vCPUs (AMD EPYC).", "Together these used 27 vCPU-minutes."]}}